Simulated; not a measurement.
{"formula": "La2CuInSe4", "space_group": "Cmcm", "property": "phonon spectrum", "method": {"name": "harmonic phonons by finite displacements in r²SCAN+rVV10", "program": "Our DFT code for the forces and phonopy 4.13 for the interpolation, with our own scripts for the force constants and sums", "known_error": "In our tests of r²SCAN, 11 of 136 crystals with a measured structure had an imaginary mode, and in 7 crystals whose lowest mode was at 20i to 73i cm⁻¹, VASP's lay within 9 cm⁻¹ of it."}, "notes": ["The force constants are from frozen waves at 6 distinct wavevectors, on a superlattice that is at least 8 Å across.", "The LO–TO splitting is from Born charges and ε∞ found by perturbation theory in our DFT code with r²SCAN.", "The optical frequencies at Γ are without the shift of the longitudinal modes.", "The zone's boundary is listed only where a wave doubles the cell.", "The dispersion's lines are in the reciprocal axes of the conventional cell, and run from Γ up to the wave that doubles the primitive cell. A point with * is interpolated, which is least sure for the lowest branches, and can make a real mode imaginary. At ζ = 0 the longitudinal modes have their shift for that direction. On a superlattice under 10 Å across, a low mode with * can be off by half or more, as one was in our test of HfVGe.", "A negative frequency is an imaginary one.", "Wavevectors q are in the reciprocal axes of the conventional cell. After ≡ comes the shortest equivalent one.", "The remaining notes are on the crystal's structure and ground state.", "r²SCAN+rVV10 puts Cu's and Ag's filled d levels too high, so such a compound's gap is typically 0.6 to 1.1 eV too narrow, and can close."], "caution": "Some of these results are doubtful; see the notes after them.", "structure": {"cell": {"a": 4.247, "b": 14.494, "c": 14.606}, "sites": [["La", "8f", 0, 0.3649, 0.0628], ["Cu", "4c", 0, 0.8403, 0.25], ["In", "4c", 0, 0.107, 0.25], ["Se", "4a", 0, 0, 0], ["Se", "4c", 0, 0.4354, 0.25], ["Se", "8f", 0, 0.2668, 0.6197]], "relaxed_in": "r²SCAN+rVV10", "starting_structure": "a calculated one from the Open Quantum Materials Database"}, "values": {"has_imaginary_modes": true, "most_imaginary_frequency_cm-1": -18, "most_imaginary_at": "q = (1/2, 1/2, 0)", "highest_frequency_cm-1": 216, "optical_frequencies_at_gamma_cm-1": [-15, 25, 27, 37, 38, 42, 42, 43, 54, 59, 64, 65, 69, 74, 76, 77, 80, 100, 101, 108, 111, 113, 114, 121, 124, 129, 132, 133, 136, 136, 141, 141, 141, 154, 158, 159, 166, 167, 172, 173, 177, 179, 194, 200, 206], "highest_longitudinal_frequency_at_gamma_cm-1": 216, "frequencies_at_zone_boundary_cm-1": {"q = (1/2, 1/2, 0)": [-18, 26, 31, 38, 49, 51, 52, 54, 62, 65, 66, 73, 73, 74, 75, 77, 88, 89, 92, 96, 102, 102, 103, 106, 108, 110, 132, 135, 138, 138, 140, 140, 142, 145, 150, 151, 154, 157, 158, 161, 167, 171, 175, 175, 180, 182, 190, 192], "q = (1, 0, 0) ≡ (0, 1, 0)": [2, 24, 24, 25, 36, 41, 42, 45, 49, 50, 50, 52, 53, 61, 65, 65, 67, 72, 82, 86, 88, 96, 99, 110, 115, 118, 123, 124, 129, 131, 132, 133, 140, 142, 142, 142, 147, 158, 161, 166, 172, 176, 178, 178, 192, 200, 203, 205], "q = (1/2, 1/2, 1/2)": [9, 9, 36, 36, 50, 50, 53, 53, 60, 60, 70, 70, 75, 75, 86, 86, 87, 87, 90, 90, 94, 94, 107, 107, 110, 110, 132, 132, 138, 138, 141, 141, 144, 144, 150, 150, 157, 157, 160, 160, 165, 165, 178, 178, 180, 180, 191, 191], "q = (1, 0, 1/2) ≡ (0, 1, 1/2)": [12, 12, 25, 25, 36, 36, 46, 46, 47, 47, 54, 54, 59, 59, 70, 70, 72, 72, 79, 79, 91, 91, 100, 100, 119, 119, 124, 124, 130, 130, 133, 133, 139, 139, 142, 142, 158, 158, 165, 165, 168, 168, 180, 180, 194, 194, 206, 206], "q = (0, 0, 1/2)": [15, 15, 20, 20, 29, 29, 35, 35, 38, 38, 53, 53, 61, 61, 62, 62, 77, 77, 83, 83, 99, 99, 106, 106, 117, 117, 122, 122, 130, 130, 135, 135, 141, 141, 141, 141, 156, 156, 163, 163, 170, 170, 178, 178, 196, 196, 211, 211]}, "dispersion_cm-1": {"(ζ, 0, 0)": {"ζ = 0": [-15, 0, 0, 0, 25, 37, 38, 39, 42, 42, 43, 54, 59, 63, 66, 69, 74, 76, 77, 80, 100, 101, 108, 111, 113, 114, 124, 126, 129, 132, 133, 136, 136, 141, 141, 154, 158, 159, 166, 167, 172, 173, 177, 179, 194, 194, 200, 206], "ζ = 1/2*": [-18, 26, 31, 38, 49, 51, 52, 55, 62, 67, 68, 70, 73, 74, 75, 75, 88, 89, 91, 96, 101, 103, 103, 107, 109, 109, 135, 136, 137, 137, 140, 141, 142, 145, 149, 151, 154, 157, 159, 161, 163, 174, 175, 176, 181, 182, 189, 193], "ζ = 1": [2, 24, 24, 25, 36, 41, 42, 45, 49, 50, 50, 52, 53, 61, 65, 65, 67, 72, 82, 86, 88, 96, 99, 110, 115, 118, 123, 124, 129, 131, 132, 133, 140, 142, 142, 142, 147, 158, 161, 166, 172, 176, 178, 178, 192, 200, 203, 205]}, "(0, ζ, 0)": {"ζ = 0": [-15, 0, 0, 0, 25, 27, 37, 38, 42, 43, 49, 54, 62, 63, 65, 74, 75, 76, 77, 80, 100, 101, 108, 111, 114, 118, 121, 124, 129, 132, 133, 136, 136, 141, 141, 144, 154, 159, 162, 166, 172, 173, 177, 179, 194, 200, 200, 209], "ζ = 1/2*": [2, 18, 22, 25, 32, 32, 35, 41, 44, 46, 47, 53, 58, 59, 65, 72, 72, 75, 78, 82, 94, 100, 105, 109, 115, 118, 122, 123, 129, 132, 133, 135, 138, 141, 142, 145, 152, 154, 159, 163, 172, 178, 178, 182, 194, 198, 202, 207], "ζ = 1": [2, 24, 24, 25, 36, 41, 42, 45, 49, 50, 50, 52, 53, 61, 65, 65, 67, 72, 82, 86, 88, 96, 99, 110, 115, 118, 123, 124, 129, 131, 132, 133, 140, 142, 142, 142, 147, 158, 161, 166, 172, 176, 178, 178, 192, 200, 203, 205]}, "(0, 0, ζ)": {"ζ = 0": [0, 0, 0, 18, 25, 27, 37, 42, 42, 43, 47, 54, 59, 64, 65, 69, 74, 76, 77, 80, 100, 101, 108, 111, 113, 116, 121, 124, 129, 132, 133, 136, 140, 141, 141, 141, 154, 158, 161, 166, 167, 173, 177, 179, 192, 200, 206, 216], "ζ = 1/4*": [9, 11, 17, 21, 24, 28, 34, 37, 39, 45, 50, 56, 57, 63, 64, 65, 76, 77, 77, 84, 98, 102, 105, 109, 115, 117, 121, 123, 129, 131, 134, 136, 141, 141, 141, 141, 155, 157, 162, 165, 168, 172, 178, 179, 193, 198, 207, 214], "ζ = 1/2": [15, 15, 20, 20, 29, 29, 35, 35, 38, 38, 53, 53, 61, 61, 62, 62, 77, 77, 83, 83, 99, 99, 106, 106, 117, 117, 122, 122, 130, 130, 135, 135, 141, 141, 141, 141, 156, 156, 163, 163, 170, 170, 178, 178, 196, 196, 211, 211]}}, "density_of_states": {"bin_width_cm-1": 20, "percent_of_modes": [2, 7, 12, 12, 12, 8, 12, 15, 11, 7, 1], "percent_imaginary": 1.1}, "mean_frequency_cm-1": null, "zero_point_energy_meV_per_atom": null, "vibrational_entropy_J_per_K_mol_atoms": null, "isochoric_heat_capacity_J_per_K_mol_atoms": null}, "ground_state": {"method": "r²SCAN+rVV10", "program": "our DFT code", "energy_above_hull_meV_per_atom": 115, "magnetic_order": "none"}, "notes_on_the_results": {"notes": ["There are imaginary modes at 2 of the 6 wavevectors that were calculated. The lowest calculated mode is 18i cm⁻¹ at q = (1/2, 1/2, 0). It has 75% of its kinetic energy on In and 25% on Se, and moves the atoms mostly along c. In moves furthest. So the crystal would probably distort at 0 K, unless zero-point motion prevents it. Heat can make such a structure stable, which harmonic phonons can't show.", "The sums over the modes don't count as values, since they need every mode to be real. With every imaginary mode, which is 1.1% of all, taken as a real one of the same size, the sums over the zone give a mean frequency of 109 cm⁻¹, a zero-point energy of 20.3 meV per atom, and at 298 K an entropy of 45.3 and a heat capacity of 24.3 J/(K·mol of atoms)."]}, "run_times": {"this_property": ["Our DFT code, r²SCAN+rVV10 single point, 71 runs: from 34 s (16 atoms, 128 k-points) to 4.5 min (32 atoms, 64 k-points) on 16 vCPUs (Intel Xeon), summing to 2.8 h.", "Our DFT code, r²SCAN DFPT permittivity and Born charges with their ground state (16 atoms, 80 k-points, further k-points of its own for the field's response): 2.0 min on 16 vCPUs (Intel Xeon).", "phonopy, phonon spectrum and thermal properties from given force constants (16 atoms): 3 s on 4 vCPUs (AMD EPYC).", "phonopy, phonon density of states from given force constants (16 atoms): 2 s on 4 vCPUs (AMD EPYC).", "phonopy, phonon dispersion from given force constants (16 atoms): 1 s on 4 vCPUs (AMD EPYC).", "Together these used 45 vCPU-hours."]}}